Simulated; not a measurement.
{"formula": "FeO", "space_group": "P2_1/m", "property": "the elastic constants, and the bulk, shear and Young's moduli", "method": {"name": "small strains, starting from the crystal as relaxed in PBE", "program": "our DFT code", "run_in": "PBE", "as_run": ["Our DFT code strained the relaxed crystal, in PBE."], "in_general": "The cell is strained slightly along each independent direction, its atoms are relaxed, and the elastic constants are read from the stresses, in the ground state's own method and magnetic order. The moduli are Hill's means for a dense polycrystal at 0 K. They say how a perfect crystal gives at first, and nothing of when it yields or breaks. Our DFT code, VASP or ABINIT gives the forces and stresses, and our own scripts fit the constants to them. Outside our DFT code they also relax the atoms, and they correct VASP's stress for its cutoff.", "caveats": ["The ground state's runs didn't search the filling of the open d or f shell, so a state of lower energy, perhaps with a gap, may have been missed.", "Real wüstite lacks some of its Fe. This is ideal FeO, starting from the slightly rhombohedral cell that was measured at 10 K."]}, "notes": ["Our DFT code strained the relaxed crystal, in PBE."], "caution": "Some of these results are doubtful; see the notes after them.", "values": {"bulk_modulus_in_GPa": null, "shear_modulus_in_GPa": null, "Young's_modulus_in_GPa": null}, "structure": {"cell": {"a": 3.032, "b": 2.949, "c": 4.396, "beta": 95.94}, "sites": [["Fe", "2e", 0.2018, 0.25, 0.2145], ["O", "2e", 0.2828, 0.25, 0.7257]], "relaxed_in": "PBE", "starting_structure": "a measured one from the Crystallography Open Database"}, "notes_on_the_results": {"notes": ["Stiffness: no reliable result. A strained cell lies 1.3 meV per atom lower than it would if its stress were linear in the strain, so the stresses give no reliable elastic constants. That can happen where a strain lets an open shell's orbitals or spins settle into another state, or where the crystal is near an instability.", "A linear fit to the stresses all the same gives, in GPa, C₁₁ = 272, C₁₂ = 132, C₁₃ = 130, C₂₂ = 256, C₂₃ = 107, C₃₃ = 246, C₄₄ = −56.6, C₅₅ = 61.7, C₆₆ = 36.7, C₁₅ = −5.8, C₂₅ = −24.1, C₃₅ = −6.2, C₄₆ = 52.6 (atoms relaxed under strains of about 2%, x along a and y in the plane of a and b). By those the crystal would be mechanically unstable. These numbers may be far off, and don't count as results."]}, "run_times": {"this_calculation": ["Our DFT code, PBE relaxation in a fixed cell for the elastic constants, 9 runs (8 atoms, 3,872 k-points, spin-polarised): from 46 s (3 steps) to 5.0 min (7 steps) on 16 vCPUs, summing to 25 min.", "Our DFT code, PBE single point for the elastic constants (8 atoms, 3,872 k-points, spin-polarised): 33 s on 16 vCPUs (AMD EPYC).", "Together these used 6.9 vCPU-hours."]}}